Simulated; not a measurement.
{"formula": "Y4Ir7Si6", "space_group": "Im-3m", "property": "Mössbauer parameters", "of": {"nucleus": "193Ir"}, "method": {"name": "r²SCAN", "program": "dft", "known_error": "These runs use's own PAW data, which differ from the ground state's."}, "notes": ["Spin–orbit coupling is left out, which can move the gradients at and beside Ir. In our tests it moved some heavy elements' by next to nothing, and Bi's in Bi₂Se₃ by over half.", "The line was fitted to shifts from −2.26 to +0.26 mm/s, so one outside that range may be further off."], "structure": {"cell": {"a": 8.258}, "sites": [["Y", "8c", 0.25, 0.25, 0.25], ["Ir", "2a", 0, 0, 0], ["Ir", "12d", 0.25, 0, 0.5], ["Si", "12e", 0.3283, 0, 0]], "relaxed_in": "r²SCAN", "starting_structure": "a calculated one from the Alexandria database"}, "values": {"sites": {"Ir1": {"isomer_shift_mm_per_s": -0.81, "quadrupole_splitting_mm_per_s": 0}, "Ir2": {"isomer_shift_mm_per_s": 0.32, "quadrupole_splitting_mm_per_s": -0.4, "Vzz_1e21_V_per_m2": -2.58, "asymmetry": 0, "Vzz_axis": "along ⟨100⟩"}}, "mean_isomer_shift_mm_per_s": 0.16}, "ground_state": {"method": "r²SCAN", "program": "dft", "energy_above_hull_meV_per_atom": 63, "magnetic_order": "none"}, "notes_on_the_results": {"notes": ["The parameters are for atoms at rest. Velocities are for the γ ray of 73 keV. The splitting has the sign of eQVzz, for the ground level's tabulated quadrupole moment Q of +751 mb (Stone, IAEA, INDC(NDS)-0833, 2021). A site's number counts its element's sites in the structure's order.", "By Löwdin's projections in the DFT code, Ir1's d orbitals hold 8.00 electrons; Ir2's d orbitals hold 8.08 electrons, and dxy + dx²−y² − (dxz + dyz)/2 − dz² is +0.18, with z along the axis of Vzz. These counts move charge from anions to cations, so they compare only between sites with like neighbours, and to about 0.03 electron. A positive imbalance makes Vzz more positive, but uneven p orbitals, which aren't counted, often outweigh it.", "The isomer shift is against Ir metal, from the density at the nucleus by a straight line that is fitted to the measured shifts of 7 sites. So few sites make the known error itself unsure, and five of them are complex ions, which we calculated in salts of our own choice."]}, "run_times": {"this_property": ["r²SCAN single point with electric field gradients (17 atoms, 9×9×9 k-mesh): 45 s on 4 vCPUs (Intel Xeon).", "r²SCAN single point with electric field gradients on a coarser k-mesh as a check (17 atoms, 7×7×7 k-mesh): 20 s on 4 vCPUs (Intel Xeon).", "r²SCAN single point (17 atoms, 7×7×7 k-mesh): 36 s on 4 vCPUs (Intel Xeon).", "Together these used 6.7 vCPU-minutes."]}}